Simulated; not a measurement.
{"formula": "ZrTiF6", "space_group": "R-3m", "property": "orbital make-up of the electronic states", "method": {"name": "r²SCAN+U (U = 1.4 eV on Ti), with Löwdin's projections of the states", "program": "our DFT code", "known_error": "In our tests on eleven compounds of Cr to Ni, VASP's U, which acts on other orbitals than our DFT code's, gave the d states 1 to 9 points more of the valence edge, in one made the lowest empty state another band's, and moved the d states' centre up by up to 0.4 eV and the anion's p down by up to 0.6 in the five where those were compared, while another choice of orbitals often changes a share by 10 to 60% of itself."}, "notes": ["Our DFT code projects the states on free atoms' orbitals, made orthogonal by Löwdin's method, and our own script averages over energy, so counts and shares are approximate.", "A shell's centre is the mean energy of the middle 80% of its filled states, over all its element's atoms, and its marks are the means around their 10% and 90% points. Its count includes its share of the bonds, so a formally empty shell has one too.", "What a shell has below the lowest energy that is counted, as in the 2s bands of N, O and F, is left out, so its count can be short.", "Energies are from the valence-band top, and states are counted down to −12 eV. A shell may have gaps between its marks, so its centre is a mean and needn't be a level. Weight in a distant band can pull a mark far out, and the centre too.", "The U lowers the filled states of the shell that it acts on and raises the empty ones, so these figures depend on its size.", "The shares of the highest filled and the lowest empty state are means over any states that are degenerate with them. Those within 0.3 eV can differ, since a flatter band nearby can outweigh that state.", "The rest of the states lies in shells that aren't named, such as most elements' outer s, or in no orbital, as between the atoms. Most metals' empty p shells aren't projected on, so their neighbours' counts and shares take in part of that weight.", "The remaining notes are on the crystal's structure and ground state.", "In our tests on five chlorides and bromides, the gap in r²SCAN with a U was up to 1.5 eV too narrow. We have tested no fluoride, whose gap may be several eV too narrow.", "r²SCAN+U can choose the wrong magnetic order, or give one to a crystal that really has none.", "With a U, an order of the d orbitals can distort a crystal far more than it really does."], "caution": "The crystal's structure or ground state is in some doubt; see the notes after the results.", "structure": {"cell": {"a": 5.866, "c": 14.2}, "sites": [["Zr", "3a", 0, 0, 0], ["Ti", "3b", 0, 0, 0.5], ["F", "18h", 0.1622, 0.8378, 0.082]], "relaxed_in": "r²SCAN+U (U = 1.4 eV on Ti)", "starting_structure": "a measured one from the Crystallography Open Database"}, "values": {"filled_shells": {"Zr 4d": {"electrons_per_atom": 1.5, "centre_eV": -8.25, "lower_mark_eV": -9.2, "upper_mark_eV": -5.6}, "Ti 3d": {"electrons_per_atom": 2.3, "centre_eV": -1.32, "lower_mark_eV": -7.9, "upper_mark_eV": 0.0}, "F 2p": {"electrons_per_atom": 5.6, "centre_eV": -7.3, "lower_mark_eV": -8.7, "upper_mark_eV": -6.4}}, "shares_within_0.3_eV_of_the_valence_band_top_percent": {"Ti 3d": 90, "F 2p": 5, "Zr 4d": 5, "the rest": 1}, "shares_within_0.3_eV_of_the_conduction_band_bottom_percent": {"Zr 4d": 69, "Ti 3d": 18, "F 2p": 9, "the rest": 3}, "shares_of_the_highest_filled_state_percent": {"Ti 3d": 92, "F 2p": 7, "the rest": 1}, "shares_of_the_lowest_empty_state_percent": {"Zr 4d": 65, "Ti 3d": 27, "F 2p": 6, "the rest": 2}}, "ground_state": {"method": "r²SCAN+U", "program": "our DFT code", "energy_above_hull_meV_per_atom": 34, "magnetic_order": "antiferromagnetic"}, "notes_on_the_results": {"notes": ["The remaining notes are on the crystal's structure and ground state.", "The crystal's structure is within 0.1 Å of space group Fm-3m.", "The crystal's relaxation began in space group Fm-3m with 8 atoms in the primitive cell, and didn't keep that symmetry.", "The electrons with a U may settle in several states, and this is the lowest that a search found in this cell."]}, "run_times": {"this_property": ["Our DFT code, r²SCAN+U single point with density of states (16 atoms, 75 k-points, 700-point k-mesh for the density of states, spin-polarised): 46 s on 16 vCPUs (AMD EPYC)."]}}